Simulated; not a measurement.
{"formula": "La2Ir2In3", "space_group": "C2/m", "property": "optical response and colour of a metal", "method": {"name": "r²SCAN", "program": "dft", "known_error": "In our tests on 21 metals, its reflectance near 633 nm missed the measured one by 4 percentage points in the median, but by 19 to 28 in copper, TiN and AuAl₂, and in an earlier test by 38 in VN."}, "notes": ["The spectrum is that of independent particles, without local fields or spin–orbit coupling. The free electrons' damping isn't calculated, but taken as 0.1 eV. The transitions between bands are smeared by 0.1 eV, and their lifetimes, which would smooth peaks and dips, are left out.", "A reflectance is a flat surface's at normal incidence, and the colour is that of its mirror reflection in daylight. They and ε are means over polarisations. The film is free-standing and has that mean ε, and the sunlight is AM1.5G. The sphere is far smaller than the wavelength, and a value for a range is a mean over photon energy. The dip is the lowest clear local minimum from 390 to 750 nm, and its place is only rough.", "r²SCAN misplaces the f levels of La, so the transitions from or to them are unreliable.", "The lowest plasmon is taken as the first energy at which ε₁ rises through zero with an ε₂ under 2, or under 5 if that zero is sharp. The strongest peak of energy loss can lie far higher. Over 8 eV ε₁ often grazes zero, so the plasmon can be many eV wide, and another zero could have counted. Its energy hasn't been tested against measurement."], "values": {"unscreened_plasma_energy_of_free_electrons_eV": 3.67, "least_unscreened_plasma_energy_over_polarisations_eV": 2.78, "polarisation_of_plasmon_and_onset": "in the direction in which the crystal conducts best", "lowest_plasmon_eV": 12.53, "interband_onset_eV": null, "reflectance_percent": {"450 nm": 49, "550 nm": 49, "633 nm": 49, "650 nm": 50}, "permittivity_at_633_nm": {"ε1": 3.3, "ε2": 17}, "dip_in_reflectance": {"wavelength_nm": 600, "reflectance_percent": 47}, "interband_ε2": {"0.5 eV": 43, "0.75 eV": 40, "1 eV": 33, "1.25 eV": 22, "1.5 eV": 19, "2 eV": 16, "3 eV": 16, "5 eV": 8.8}, "colour_CIELAB": {"L*": 75, "a*": -2, "b*": -1, "C*": 2}, "sunlight_absorbed_by_an_opaque_piece_percent": 45, "daylight_through_a_10_nm_film_percent": 24, "width_of_hyperbolic_range_eV": 0.0, "absorption_of_a_small_sphere_in_water_um2_per_um3": {"400 to 700 nm": 14, "700 to 1350 nm": 6.1}, "mean_interband_ε2_from_800_to_2500_nm": 31}, "structure": {"cell": {"a": 10.581, "b": 4.431, "c": 7.65, "beta": 113.49}, "sites": [["La", "4i", 0.3535, 0, 0.217], ["Ir", "4i", 0.3575, 0, 0.8026], ["In", "2a", 0, 0, 0], ["In", "4i", 0.1352, 0, 0.444]], "relaxed_in": "r²SCAN", "starting_structure": "a calculated one from the Alexandria database"}, "ground_state": {"method": "r²SCAN", "program": "dft", "energy_above_hull_meV_per_atom": 52, "magnetic_order": "none"}, "notes_on_the_results": {"notes": ["The free electrons' plasma energy is 3.67 eV (4.3 along c, 3.8 along b and 2.8 perpendicular to the bc plane). The plasmon is given for light polarised in the direction in which the crystal conducts best. That polarisation's ε₁ first rises through zero at 1.36 eV, but with an ε₂ of 19 that is too damped to count as a plasmon. The lowest zero that is sharp, or has little loss, is the plasmon at 12.53 eV.", "For light polarised in the direction in which the crystal conducts best, the ε₂ of the transitions between bands is already over 1 at 0.3 eV, the lowest energy that is looked at, so no onset is given. A clear window, in which it stays under 1 just above the plasmon, is looked for only where the plasmon lies under 5 eV.", "At 633 nm, by axis, ε is −0.51 + 16i along b, 2.8 + 15i at 27° from c and 7.6 + 20i at 51° from a. Depending on the polarisation, the reflectance runs from 47 to 51%, a contrast of 4 points.", "The absorption of a small sphere of it in water has no strong, clear peak between 0.5 and 5 eV, but rises to 60 μm² per μm³ by 5 eV. The sphere's plasmon needs ε₁ near −3.5 and a small ε₂.", "From 0.44 eV to 1.98 eV, ε₁ is negative for one polarisation and positive for another, and that is the widest of several such stretches. But to count as hyperbolic it has to be larger in size than ε₂ in both, and no such range is 0.05 eV wide. Within that stretch it comes nearest at 1.33 eV, where ε is −10 + 23i along b and 9.2 + 21i at 42° from a."]}, "run_times": {"this_property": ["r²SCAN single point with independent-particle optics (7 atoms, 400 k-points, 200-point k-mesh for the optics, 130 bands, k·p interpolation between the k-points): 2.3 min on 4 vCPUs (AMD EPYC)."]}}